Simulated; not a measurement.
{"formula": "AgCu2PS4", "space_group": "I-42m", "property": "point defect", "of": {"defect": "interstitial H"}, "method": {"name": "HSE06 supercell at one k-point, with the atoms held where r²SCAN left them after a search in PBEsol, and corrected for its size", "program": "VASP 6.6.1, with our DFT code for the band gap and the permittivities, and pydefect 0.10.1 for the correction", "known_error": "Hydrogen's levels were 0.09 eV from measured ones on average in eight semiconductors."}, "notes": ["Charges from +1 to −3 were calculated, in a supercell of 48 atoms whose images lie 10.0 Å apart. There, at one mean-value k-point, away from Γ, VASP relaxed 19 defect structures with PBEsol, and then, with r²SCAN, the best at each charge that the defect held. A relaxation stops, often at its first step in the second functional, once it is predicted to gain under 4 meV more in the first or 8 meV in the second, and that gain is counted. One that runs out of steps may have up to 50 meV left. The size correction (after Kumagai and Oba) uses a static permittivity of 9.8 to 10.0 by axis.", "Only its likeliest places were calculated, so a lower one may have been missed. Only the nearest neighbours are listed, so longer bonds may be left out.", "The remaining notes are on the crystal's structure and ground state.", "r²SCAN puts Cu's and Ag's filled d levels too high, so such a compound's gap is typically 0.6 to 1.1 eV too narrow, and can close."], "caution": "Some of these results are doubtful; see the notes after them.", "values": {"host_band_gap_eV": 2.53, "stable_charges": [1, -1], "transition_levels": [{"charges": "+1/-1", "above_valence_band_eV": 1.25, "below_conduction_band_eV": 1.29}]}, "structure": {"cell": {"a": 5.503, "c": 9.73}, "sites": [["Ag", "2a", 0, 0, 0], ["Cu", "4d", 0, 0.5, 0.25], ["P", "2b", 0, 0, 0.5], ["S", "8i", 0.2139, 0.2139, 0.3722]], "relaxed_in": "r²SCAN", "starting_structure": "a calculated one from the Alexandria database"}, "ground_state": {"method": "r²SCAN", "program": "our DFT code", "energy_above_hull_meV_per_atom": 0, "magnetic_order": "none"}, "notes_on_the_results": {"notes": ["VASP then ran HSE06 on five of the defect's structures and on the perfect cell, with the atoms held. Those are the states that were stable in r²SCAN or might become so, and the hybrid hasn't tested any other charge. The valence-band top is the perfect cell's highest level, moved by r²SCAN's step from its k-point to the true top, and the gap of 2.5 eV is HSE06's by our DFT code.", "As the Fermi level rises through the gap, the defect's charge goes from +1 to −1. (+1/−1) lies 1.25 eV above the valence-band top and 1.29 eV below the conduction-band bottom. It takes more than one electron at once (negative U), and there the charge 0 lies 0.51 eV higher.", "Counting from the valence-band top, the study from r²SCAN's energies, in the same gap, has (+1/−1) at 1.26 eV.", "At a charge of +1, it has 1 S at 1.38 Å, and one Ag atom has moved 0.8 Å away from it. At a charge of −1, it has 1 P at 1.41 Å.", "HSE06 often makes so wide a gap too narrow, by a few tenths of an eV or, in the widest, by over 2 eV, so levels may lie further from one edge or both than is given, and one just inside the true gap may be missed.", "Another form of this crystal is 2 meV per atom lower, so this one may be unstable to a distortion that this supercell can't hold."]}, "run_times": {"this_property": ["Our DFT code, r²SCAN single point (8 atoms, 75 k-points): 4 s on 4 vCPUs (AMD EPYC).", "Our DFT code, HSE06 single point with band energies (8 atoms, 75 k-points, bands at 3 k-points): 39 s on 16 vCPUs (AMD EPYC).", "Our DFT code, r²SCAN single point with band energies (8 atoms, 147 k-points, bands at 4 k-points): 10 s on 4 vCPUs (AMD EPYC).", "Our DFT code, r²SCAN DFPT Γ-point phonons, permittivity and Born charges with their ground state (8 atoms, 5×5×5 k-mesh, further k-points of its own for the field's response): 34 s on 16 vCPUs (AMD EPYC).", "pydefect, finite-size charge corrections, 26 runs: 1 to 5 s each on 4 vCPUs (AMD EPYC), summing to 61 s.", "Its runs, timed or not, include those on the perfect crystal, and the semilocal search for the defect's structures."]}}